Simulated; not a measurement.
{"material": "Ni₃Sb on GaN(000-1)", "family": "contacts to nitride semiconductors", "design": {"semiconductor": "GaN", "face": "(000-1)", "contact": "Ni3Sb"}, "name": "Ni₃Sb on GaN(000-1)", "semiconductor": "GaN", "semiconductor_face": "(000-1)", "contact": "Ni3Sb", "contact_structure": "relaxed from COD 1537947", "contact_space_group": "Pmmn", "spin": "none, so any magnetic order is left out", "terminating_element": null, "segregated_element": null, "method": "Periodic cells of alternating semiconductor and contact, each with two interfaces and its own orientation of the contact, which takes the strain. The learned potential PET-MAD chose each cell's endings and arrangement. Our DFT code then relaxed all but the semiconductor's middle in r²SCAN (PAW, 480 eV). A barrier joins r²SCAN's Fermi level to the bulk's HSE06 band edges through the electrostatic potential in that middle, with spin–orbit coupling in the valence edge. It is the named face's, and the interface energy is the mean of that face's and the opposite one's. The interface energy is against the bulk semiconductor and the strained contact, whose strain energy is the learned potential's, at the chemical potentials given, which are in the middle of any range that is left free, and against the pure element for any added atoms. That with no reservoir has each cell at the potentials that favour it least, of those that the two crystals allow. A relaxation has settled once its forces are under 0.12 eV/Å and the next step promises under 0.03 eV, or once they are under 0.35 eV/Å and two steps have gained under 0.03 eV.", "check_against_measurements": {"summary": "This method failed its comparison with measurements on such contacts. Against published electron barriers of 13 contacts on GaN and AlN, it was 1.16 eV off (root mean square), though studies of n-type and p-type layers differ by more than that among themselves. Within one study, the difference between two contacts was 1.00 eV off, which is worse than the 0.42 eV of predicting none. AlGaN₂, BN, most compounds and interface energies are unchecked. That comparison came before the search was made to favour stoichiometric faces, and a rerun of most of its cases was still worse than predicting none. The calculated gaps of GaN and AlN are 3.15 and 5.61 eV, against a measured 3.43 (Liu et al., MRS Proceedings) and 6.02 (Physical Review B 82, 075208, 2010). So these values are this method's, and aren't known to be a real contact's.", "properties": {}}, "notes": ["on this polar face the barrier is rough, as the potential's slope in the semiconductor's middle is followed in a straight line to the face", "every interface is clean and at 0 K; the search lets the outer 3 to 4 Å of each crystal mix, which for a reactive metal can take up most or all of the contact, as that may be only 11 Å thick", "the search is short and can miss the lowest arrangement, and the barriers have no image lowering or band bending", "the k-mesh is shifted to leave out the zone's centre, so states at a band's very edge aren't sampled; a negative barrier means that the Fermi level lies in the band, and its size is rough", "VASP supplied the band edges' small steps from the k-mesh to the true extrema, and the spin–orbit shift", "in choosing the cells, any more or less N than a stoichiometric face has was priced at whichever end of the semiconductor's range of chemical potentials favours it least", "the search could add or remove outer atoms, so the element that meets the contact needn't be the one that usually ends this face"], "electron_barrier_eV": 1.61, "hole_barrier_eV": 1.54, "hse06_band_gap_eV": 3.15, "interface_energy_J_per_m2": 1.55, "interface_energy_with_no_reservoir_J_per_m2": 1.62, "values_are": "means over the cells", "cells_without_a_result": 0, "barrier_standard_error_eV": 0.18, "barrier_standard_error_is": "from these cells' scatter", "chemical_potentials_against_the_elements_eV": {"Ga": -0.65, "N": -0.65, "Ni": -0.07, "Sb": -0.2}, "cells": [{"contact_face": "(011)", "contact_strains_percent": [5.6, -0.7], "area_angstrom2": 61.6, "formula": "Ga63N63Ni39Sb16", "electron_barrier_eV": 1.29, "hole_barrier_eV": 1.86, "interface_energy_J_per_m2": 1.4, "rough_electron_barrier_at_the_opposite_face_eV": 0.74, "k_mesh": [4, 4, 1], "largest_force_eV_per_angstrom": 0.107, "relaxation_settled": true, "thickest_mixed_layer_angstrom": 0.0, "contact_atoms": 55, "contact_atoms_over_3.6_angstrom_from_the_semiconductors": 39, "structure_from_the_learned_potential": {"lattice_angstrom": [[6.377, 5.523, 0.0], [-7.971, 2.761, 0.0], [-0.326, 0.802, 36.169]], "species": ["Ni", "Ni", "Ni", "Ni", "Ni", "Ni", "Ni", "Ni", "Ni", "Ni", "Sb", "Sb", "Sb", "Sb", "Ni", "Ga", "Ga", "Ga", "Ga", "Ga", "Ga", "N", "N", "N", "Ga", "N", "N", "N", "N", "Ga", "Ga", "Ga", "Ga", "Ga", "Ga", "Ga", "N", "N", "N", "N", "N", "N", "N", "Ga", "Ga", "Ga", "Ga", "Ga", "Ga", "Ga", "N", "N", "N", "N", "N", "N", "N", "Ga", "Ga", "Ga", "Ga", "Ga", "Ga", "Ga", "N", "N", "N", "N", "N", "N", "N", "Ga", "Ga", "Ga", "Ga", "Ga", "Ga", "Ga", "N", "N", "N", "N", "N", "N", "N", "Ga", "Ga", "Ga", "Ga", "Ga", "Ga", "Ga", "N", "N", "N", "N", "N", "N", "N", "Ga", "Ga", "Ga", "Ga", "Ga", "Ga", "Ga", "N", "N", "N", "N", "N", "N", "N", "Ga", "Ga", "Ga", "Ga", "Ga", "Ga", "Ga", "N", "N", "N", "N", "N", "N", "N", "Ga", "Ga", "Ga", "Ga", "Ga", "Ga", "Ga", "N", "N", "N", "N", "N", "N", "N", "Ni", "Ni", "Ni", "Sb", "Sb", "Sb", "Sb", "Ni", "Ni", "Ni", "Ni", "Ni", "Ni", "Ni", "Ni", "Ni", "Ni", "Ni", "Sb", "Sb", "Sb", "Sb", "Ni", "Ni", "Ni", "Ni", "Ni", "Ni", "Ni", "Ni", "Ni", "Ni", "Ni", "Ni", "Sb", "Sb", "Sb", "Sb", "Ni", "Ni"], "cartesian_positions_angstrom": [[4.673, 5.469, -15.555], [0.672, 6.98, -15.516], [-3.185, 2.056, -15.176], [-7.296, 3.568, -14.881], [-0.098, 4.553, -14.619], [-4.137, 5.893, -14.648], [-1.656, 6.536, -14.429], [2.445, 5.173, -14.214], [-1.051, 2.432, -13.621], [-4.926, 3.391, -13.753], [-2.599, 4.4, -13.225], [1.533, 2.79, -13.382], [0.594, 6.56, -13.082], [4.969, 5.504, -13.103], [-3.298, 1.722, -12.734], [-4.708, 2.716, -10.788], [-1.655, 2.704, -10.807], [1.598, 2.769, -10.708], [3.188, 5.622, -10.711], [0.012, 5.545, -10.608], [6.34, 5.519, -10.626], [-6.352, 3.652, -10.159], [-0.04, 3.67, -10.141], [3.211, 3.718, -10.159], [-3.165, 5.483, -10.673], [-3.191, 3.671, -10.014], [-1.603, 6.439, -10.051], [-1.577, 0.939, -9.971], [1.592, 6.44, -9.963], [-6.361, 3.668, -8.127], [-0.02, 3.671, -8.122], [3.193, 3.696, -8.127], [-3.191, 3.672, -8.071], [1.601, 6.443, -8.034], [-1.593, 0.932, -8.041], [-1.6, 6.44, -8.059], [-3.202, 5.526, -7.477], [1.594, 2.759, -7.527], [0.016, 0.002, -7.472], [-0.008, 5.505, -7.471], [-1.593, 2.77, -7.448], [-4.788, 2.766, -7.453], [3.195, 5.511, -7.449], [-4.786, 2.767, -5.493], [-3.194, 5.526, -5.504], [-1.592, 2.767, -5.491], [-0.002, 5.514, -5.5], [0.009, 0.003, -5.501], [1.594, 2.761, -5.531], [3.19, 5.516, -5.489], [-6.377, 3.69, -4.88], [3.182, 3.675, -4.881], [-3.189, 3.686, -4.877], [-1.596, 6.442, -4.883], [-1.591, 0.92, -4.879], [0.007, 3.677, -4.88], [1.591, 6.443, -4.881], [-6.377, 3.682, -2.917], [3.188, 3.682, -2.917], [-3.188, 3.682, -2.917], [-1.594, 6.443, -2.917], [-1.594, 0.92, -2.917], [0.0, 3.682, -2.917], [1.594, 6.443, -2.917], [-4.783, 2.761, -2.277], [-3.188, 5.522, -2.277], [-1.594, 2.761, -2.277], [0.0, 5.522, -2.277], [0.0, 0.0, -2.277], [1.594, 2.761, -2.277], [3.188, 5.522, -2.277], [-4.783, 2.761, -0.32], [-3.188, 5.522, -0.32], [-1.594, 2.761, -0.32], [0.0, 5.522, -0.32], [0.0, 0.0, -0.32], [1.594, 2.761, -0.32], [3.188, 5.522, -0.32], [-6.377, 3.682, 0.32], [3.188, 3.682, 0.32], [-3.188, 3.682, 0.32], [-1.594, 6.443, 0.32], [-1.594, 0.92, 0.32], [0.0, 3.682, 0.32], [1.594, 6.443, 0.32], [-6.377, 3.682, 2.277], [3.188, 3.682, 2.277], [-3.188, 3.682, 2.277], [-1.594, 6.443, 2.277], [-1.594, 0.92, 2.277], [0.0, 3.682, 2.277], [1.594, 6.443, 2.277], [-4.783, 2.761, 2.917], [-3.188, 5.522, 2.917], [-1.594, 2.761, 2.917], [0.0, 5.522, 2.917], [0.0, 0.0, 2.917], [1.594, 2.761, 2.917], [3.188, 5.522, 2.917], [-4.787, 2.762, 4.866], [-3.19, 5.529, 4.87], [-1.592, 2.764, 4.868], [0.001, 5.527, 4.87], [0.006, 0.006, 4.865], [1.594, 2.761, 4.87], [3.191, 5.524, 4.867], [-6.376, 3.682, 5.528], [3.182, 3.685, 5.509], [-3.194, 3.681, 5.492], [-1.594, 6.453, 5.506], [-1.589, 0.919, 5.505], [0.003, 3.686, 5.507], [1.598, 6.444, 5.509], [-3.199, 3.676, 7.435], [-1.595, 6.468, 7.456], [-1.581, 0.92, 7.452], [1.605, 6.444, 7.459], [3.174, 3.682, 7.464], [0.005, 3.688, 7.46], [-6.378, 3.684, 7.49], [-3.186, 5.521, 8.045], [-1.602, 2.764, 8.052], [-0.005, 5.542, 8.08], [3.207, 5.528, 8.099], [-4.78, 2.75, 8.12], [1.584, 2.759, 8.129], [-0.002, 0.015, 8.158], [-3.22, 5.5, 9.974], [-1.608, 2.802, 9.984], [-0.016, 5.546, 10.023], [3.251, 5.517, 10.052], [-4.75, 2.711, 10.082], [1.576, 2.767, 10.116], [0.002, 0.052, 10.14], [3.205, 3.668, 10.632], [-0.045, 3.719, 10.629], [-1.647, 6.472, 10.664], [-3.189, 3.69, 10.652], [1.624, 6.356, 10.702], [-1.586, 1.01, 10.754], [-6.324, 3.645, 10.76], [-0.515, 4.131, 12.464], [3.254, 3.377, 12.532], [-3.146, 3.847, 12.599], [1.687, 5.403, 12.75], [-2.144, 6.212, 12.783], [-5.704, 3.618, 12.939], [-1.545, 1.802, 12.909], [1.008, 2.867, 13.741], [-0.012, 6.713, 14.021], [4.008, 5.198, 14.015], [-3.898, 1.841, 14.195], [0.074, 0.383, 14.238], [-0.877, 4.257, 14.837], [-4.75, 5.589, 14.875], [1.627, 4.911, 15.237], [-2.331, 6.374, 15.282], [-1.715, 1.691, 15.633], [-5.698, 3.098, 15.658], [-3.206, 3.794, 15.906], [0.738, 2.387, 16.126], [3.814, 4.838, 16.534], [-0.138, 6.202, 16.538], [2.331, 6.957, 16.801], [6.32, 5.57, 16.807], [-1.045, 3.716, 17.381], [-4.996, 5.073, 17.378], [1.441, 4.381, 17.75], [-2.541, 5.766, 17.753], [-1.871, 1.32, 18.148], [-5.822, 2.683, 18.156], [-3.369, 3.385, 18.445], [0.605, 1.97, 18.623], [3.647, 4.287, 19.022], [-0.343, 5.687, 19.043], [2.13, 6.408, 19.386], [-1.83, 7.803, 19.307], [-5.148, 4.678, 19.893], [-1.175, 3.297, 19.902], [1.31, 4.024, 20.227], [-2.673, 5.357, 20.244]]}, "structure_relaxed_in_r2scan": {"lattice_angstrom": [[6.377, 5.523, 0.0], [-7.971, 2.761, 0.0], [-0.287, 0.786, 36.108]], "species": ["Ni", "Ni", "Ni", "Ni", "Ni", "Ni", "Ni", "Ni", "Ni", "Ni", "Sb", "Sb", "Sb", "Sb", "Ni", "Ga", "Ga", "Ga", "Ga", "Ga", "Ga", "N", "N", "N", "Ga", "N", "N", "N", "N", "Ga", "Ga", "Ga", "Ga", "Ga", "Ga", "Ga", "N", "N", "N", "N", "N", "N", "N", "Ga", "Ga", "Ga", "Ga", "Ga", "Ga", "Ga", "N", "N", "N", "N", "N", "N", "N", "Ga", "Ga", "Ga", "Ga", "Ga", "Ga", "Ga", "N", "N", "N", "N", "N", "N", "N", "Ga", "Ga", "Ga", "Ga", "Ga", "Ga", "Ga", "N", "N", "N", "N", "N", "N", "N", "Ga", "Ga", "Ga", "Ga", "Ga", "Ga", "Ga", "N", "N", "N", "N", "N", "N", "N", "Ga", "Ga", "Ga", "Ga", "Ga", "Ga", "Ga", "N", "N", "N", "N", "N", "N", "N", "Ga", "Ga", "Ga", "Ga", "Ga", "Ga", "Ga", "N", "N", "N", "N", "N", "N", "N", "Ga", "Ga", "Ga", "Ga", "Ga", "Ga", "Ga", "N", "N", "N", "N", "N", "N", "N", "Ni", "Ni", "Ni", "Sb", "Sb", "Sb", "Sb", "Ni", "Ni", "Ni", "Ni", "Ni", "Ni", "Ni", "Ni", "Ni", "Ni", "Ni", "Sb", "Sb", "Sb", "Sb", "Ni", "Ni", "Ni", "Ni", "Ni", "Ni", "Ni", "Ni", "Ni", "Ni", "Ni", "Ni", "Sb", "Sb", "Sb", "Sb", "Ni", "Ni"], "cartesian_positions_angstrom": [[4.632, 5.444, -15.532], [0.628, 6.975, -15.518], [-3.218, 2.045, -15.166], [-7.33, 3.6, -14.809], [-0.153, 4.541, -14.632], [-4.187, 5.884, -14.668], [-1.699, 6.536, -14.426], [2.425, 5.186, -14.208], [-1.088, 2.503, -13.477], [-4.944, 3.358, -13.675], [-2.646, 4.444, -13.245], [1.511, 2.823, -13.382], [0.55, 6.53, -13.094], [5.018, 5.554, -13.092], [-3.339, 1.635, -12.73], [-4.721, 2.726, -10.824], [-1.625, 2.708, -10.842], [1.599, 2.776, -10.713], [3.191, 5.618, -10.734], [0.013, 5.56, -10.618], [6.329, 5.515, -10.64], [-6.361, 3.661, -10.152], [-0.027, 3.684, -10.127], [3.217, 3.712, -10.148], [-3.154, 5.477, -10.692], [-3.181, 3.659, -10.036], [-1.603, 6.439, -10.032], [-1.582, 0.946, -9.969], [1.596, 6.45, -9.971], [-6.361, 3.671, -8.142], [-0.016, 3.677, -8.131], [3.198, 3.697, -8.139], [-3.186, 3.668, -8.097], [1.603, 6.448, -8.05], [-1.592, 0.937, -8.053], [-1.598, 6.442, -8.065], [-3.2, 5.522, -7.475], [1.597, 2.762, -7.522], [0.019, 0.005, -7.466], [-0.003, 5.51, -7.463], [-1.59, 2.775, -7.444], [-4.785, 2.77, -7.453], [3.196, 5.514, -7.448], [-4.784, 2.768, -5.5], [-3.194, 5.524, -5.511], [-1.59, 2.768, -5.495], [-0.001, 5.516, -5.503], [0.01, 0.003, -5.505], [1.596, 2.761, -5.535], [3.191, 5.516, -5.495], [-6.375, 3.691, -4.877], [3.184, 3.676, -4.877], [-3.188, 3.685, -4.873], [-1.596, 6.442, -4.879], [-1.59, 0.92, -4.876], [0.01, 3.678, -4.876], [1.594, 6.444, -4.877], [-6.377, 3.682, -2.917], [3.188, 3.682, -2.917], [-3.188, 3.682, -2.917], [-1.594, 6.443, -2.917], [-1.594, 0.92, -2.917], [0.0, 3.682, -2.917], [1.594, 6.443, -2.917], [-4.783, 2.761, -2.277], [-3.188, 5.522, -2.277], [-1.594, 2.761, -2.277], [0.0, 5.522, -2.277], [0.0, 0.0, -2.277], [1.594, 2.761, -2.277], [3.188, 5.522, -2.277], [-4.783, 2.761, -0.32], [-3.188, 5.522, -0.32], [-1.594, 2.761, -0.32], [0.0, 5.522, -0.32], [0.0, 0.0, -0.32], [1.594, 2.761, -0.32], [3.188, 5.522, -0.32], [-6.377, 3.682, 0.32], [3.188, 3.682, 0.32], [-3.188, 3.682, 0.32], [-1.594, 6.443, 0.32], [-1.594, 0.92, 0.32], [0.0, 3.682, 0.32], [1.594, 6.443, 0.32], [-6.377, 3.682, 2.277], [3.188, 3.682, 2.277], [-3.188, 3.682, 2.277], [-1.594, 6.443, 2.277], [-1.594, 0.92, 2.277], [0.0, 3.682, 2.277], [1.594, 6.443, 2.277], [-4.783, 2.761, 2.917], [-3.188, 5.522, 2.917], [-1.594, 2.761, 2.917], [0.0, 5.522, 2.917], [0.0, 0.0, 2.917], [1.594, 2.761, 2.917], [3.188, 5.522, 2.917], [-4.783, 2.761, 4.869], [-3.186, 5.528, 4.874], [-1.588, 2.762, 4.871], [0.006, 5.526, 4.873], [0.01, 0.004, 4.868], [1.598, 2.759, 4.873], [3.194, 5.522, 4.87], [-6.371, 3.681, 5.528], [3.187, 3.684, 5.511], [-3.188, 3.681, 5.492], [-1.588, 6.452, 5.508], [-1.584, 0.918, 5.504], [0.007, 3.686, 5.508], [1.603, 6.444, 5.512], [-3.19, 3.675, 7.437], [-1.587, 6.469, 7.462], [-1.57, 0.919, 7.454], [1.615, 6.443, 7.466], [3.183, 3.68, 7.467], [0.015, 3.687, 7.464], [-6.368, 3.68, 7.493], [-3.178, 5.519, 8.045], [-1.59, 2.764, 8.052], [0.004, 5.542, 8.085], [3.219, 5.526, 8.101], [-4.768, 2.749, 8.125], [1.595, 2.756, 8.131], [0.009, 0.016, 8.161], [-3.216, 5.498, 9.978], [-1.591, 2.806, 9.988], [-0.008, 5.545, 10.032], [3.27, 5.51, 10.058], [-4.728, 2.712, 10.094], [1.592, 2.766, 10.12], [0.016, 0.053, 10.153], [3.214, 3.666, 10.631], [-0.024, 3.719, 10.625], [-1.647, 6.472, 10.664], [-3.17, 3.693, 10.65], [1.641, 6.349, 10.705], [-1.569, 1.017, 10.761], [-6.304, 3.641, 10.768], [-0.5, 4.158, 12.458], [3.24, 3.391, 12.553], [-3.124, 3.827, 12.603], [1.69, 5.417, 12.735], [-2.149, 6.235, 12.776], [-5.709, 3.61, 12.94], [-1.554, 1.795, 12.906], [0.962, 2.824, 13.729], [-0.012, 6.707, 13.982], [3.968, 5.211, 14.008], [-3.906, 1.867, 14.187], [0.042, 0.336, 14.194], [-0.912, 4.256, 14.83], [-4.804, 5.594, 14.889], [1.592, 4.894, 15.222], [-2.371, 6.345, 15.273], [-1.711, 1.732, 15.623], [-5.722, 3.131, 15.647], [-3.232, 3.814, 15.867], [0.721, 2.398, 16.112], [3.79, 4.846, 16.505], [-0.158, 6.211, 16.496], [2.316, 6.958, 16.752], [6.304, 5.567, 16.774], [-1.06, 3.721, 17.374], [-5.016, 5.078, 17.388], [1.417, 4.352, 17.733], [-2.566, 5.749, 17.728], [-1.888, 1.337, 18.114], [-5.829, 2.704, 18.114], [-3.392, 3.369, 18.403], [0.588, 1.957, 18.608], [3.624, 4.283, 18.98], [-0.356, 5.694, 18.989], [2.123, 6.413, 19.342], [-1.837, 7.799, 19.256], [-5.17, 4.644, 19.903], [-1.187, 3.257, 19.905], [1.3, 4.013, 20.167], [-2.687, 5.308, 20.182]]}}, {"contact_face": "(101)", "contact_strains_percent": [4.8, 3.3], "area_angstrom2": 35.2, "formula": "Ga36N36Ni25Sb10", "electron_barrier_eV": 1.7, "hole_barrier_eV": 1.45, "interface_energy_J_per_m2": 1.49, "rough_electron_barrier_at_the_opposite_face_eV": 0.48, "k_mesh": [6, 4, 1], "largest_force_eV_per_angstrom": 0.093, "relaxation_settled": true, "thickest_mixed_layer_angstrom": 0.0, "contact_atoms": 35, "contact_atoms_over_3.6_angstrom_from_the_semiconductors": 28, "structure_from_the_learned_potential": {"lattice_angstrom": [[4.783, 2.761, 0.0], [-3.188, 5.523, 0.0], [0.696, -3.32, 37.647]], "species": ["Sb", "Sb", "Ni", "Ni", "Ni", "Ni", "Ni", "Ni", "Sb", "Sb", "Ga", "Ga", "Ga", "Ga", "N", "N", "N", "N", "Ga", "Ga", "Ga", "Ga", "N", "N", "N", "N", "Ga", "Ga", "Ga", "Ga", "N", "N", "N", "N", "Ga", "Ga", "Ga", "Ga", "N", "N", "N", "N", "Ga", "Ga", "Ga", "Ga", "N", "N", "N", "N", "Ga", "Ga", "Ga", "Ga", "N", "N", "N", "N", "Ga", "Ga", "Ga", "Ga", "N", "N", "N", "N", "Ga", "Ga", "Ga", "Ga", "N", "N", "N", "N", "Ga", "Ga", "Ga", "Ga", "N", "N", "N", "N", "Ni", "Ni", "Sb", "Sb", "Ni", "Ni", "Ni", "Ni", "Sb", "Ni", "Ni", "Sb", "Ni", "Ni", "Ni", "Ni", "Ni", "Sb", "Sb", "Ni", "Ni", "Ni", "Ni", "Ni", "Ni"], "cartesian_positions_angstrom": [[-0.414, 6.442, -16.228], [-1.378, 2.606, -15.955], [1.011, 3.969, -15.939], [3.09, 3.038, -14.865], [0.782, 1.702, -14.856], [1.39, 6.036, -14.459], [-0.955, 4.687, -14.434], [-1.24, 2.365, -13.332], [1.191, 3.707, -13.236], [-3.041, 5.449, -13.244], [3.215, 5.48, -10.962], [1.584, 2.814, -10.677], [1.586, 8.27, -10.639], [0.006, 5.509, -10.425], [1.597, 0.95, -10.087], [1.632, 6.407, -10.091], [3.195, 3.68, -10.052], [-0.041, 3.667, -10.032], [3.185, 3.685, -8.097], [1.626, 6.431, -8.085], [-0.019, 3.658, -8.061], [1.588, 0.937, -8.055], [0.003, 5.523, -7.494], [4.784, 2.753, -7.484], [1.592, 2.767, -7.464], [3.186, 5.508, -7.446], [-1.595, 2.756, -5.486], [0.003, 5.523, -5.504], [-0.0, -0.003, -5.503], [1.596, 2.764, -5.492], [1.593, 6.442, -4.882], [-1.594, 6.44, -4.887], [3.191, 3.676, -4.878], [-0.0, 3.684, -4.882], [1.594, 6.443, -2.917], [-1.594, 6.443, -2.917], [3.188, 3.682, -2.917], [0.0, 3.682, -2.917], [-1.594, 2.761, -2.277], [0.0, 5.522, -2.277], [0.0, 0.0, -2.277], [1.594, 2.761, -2.277], [-1.594, 2.761, -0.32], [0.0, 5.522, -0.32], [0.0, 0.0, -0.32], [1.594, 2.761, -0.32], [1.594, 6.443, 0.32], [-1.594, 6.443, 0.32], [3.188, 3.682, 0.32], [0.0, 3.682, 0.32], [1.594, 6.443, 2.277], [-1.594, 6.443, 2.277], [3.188, 3.682, 2.277], [0.0, 3.682, 2.277], [-1.594, 2.761, 2.917], [0.0, 5.522, 2.917], [0.0, 0.0, 2.917], [1.594, 2.761, 2.917], [-1.595, 2.764, 4.869], [0.002, 5.525, 4.87], [-0.0, 0.006, 4.867], [1.597, 2.76, 4.864], [1.594, 6.452, 5.506], [-1.594, 6.444, 5.512], [3.185, 3.682, 5.51], [0.005, 3.679, 5.499], [0.015, 3.671, 7.446], [1.592, 6.462, 7.457], [3.179, 3.686, 7.462], [-1.595, 6.443, 7.465], [0.004, 5.511, 8.068], [-1.593, 2.773, 8.067], [-0.01, 0.021, 8.113], [1.6, 2.75, 8.13], [0.051, 5.47, 10.009], [-1.589, 2.826, 10.009], [4.744, 2.788, 10.077], [1.593, 2.742, 10.104], [1.575, 6.475, 10.613], [-1.557, 6.381, 10.686], [3.152, 3.751, 10.699], [0.014, 3.65, 10.715], [1.622, 6.496, 12.522], [-0.008, 3.649, 12.688], [-1.318, 5.837, 12.76], [2.766, 4.325, 12.803], [2.352, 2.29, 14.198], [-0.05, 0.927, 14.213], [0.604, 5.432, 14.47], [-1.855, 3.978, 14.522], [0.312, 3.105, 15.495], [2.69, 4.458, 15.592], [-1.39, 6.026, 15.926], [0.985, 7.427, 15.948], [-1.623, 3.7, 17.087], [0.737, 5.074, 17.083], [-0.248, 1.34, 17.288], [2.098, 2.687, 17.303], [1.079, 7.272, 18.483], [-1.306, 5.878, 18.488], [2.557, 4.708, 18.821], [0.174, 3.32, 18.836], [-0.093, 1.014, 19.938], [2.299, 2.393, 19.947], [-1.88, 4.11, 20.218], [0.51, 5.494, 20.222], [2.668, 4.525, 21.443]]}, "structure_relaxed_in_r2scan": {"lattice_angstrom": [[4.783, 2.761, 0.0], [-3.188, 5.523, 0.0], [0.689, -3.278, 37.577]], "species": ["Sb", "Sb", "Ni", "Ni", "Ni", "Ni", "Ni", "Ni", "Sb", "Sb", "Ga", "Ga", "Ga", "Ga", "N", "N", "N", "N", "Ga", "Ga", "Ga", "Ga", "N", "N", "N", "N", "Ga", "Ga", "Ga", "Ga", "N", "N", "N", "N", "Ga", "Ga", "Ga", "Ga", "N", "N", "N", "N", "Ga", "Ga", "Ga", "Ga", "N", "N", "N", "N", "Ga", "Ga", "Ga", "Ga", "N", "N", "N", "N", "Ga", "Ga", "Ga", "Ga", "N", "N", "N", "N", "Ga", "Ga", "Ga", "Ga", "N", "N", "N", "N", "Ga", "Ga", "Ga", "Ga", "N", "N", "N", "N", "Ni", "Ni", "Sb", "Sb", "Ni", "Ni", "Ni", "Ni", "Sb", "Ni", "Ni", "Sb", "Ni", "Ni", "Ni", "Ni", "Ni", "Sb", "Sb", "Ni", "Ni", "Ni", "Ni", "Ni", "Ni"], "cartesian_positions_angstrom": [[-0.429, 6.412, -16.171], [-1.418, 2.642, -15.937], [0.96, 3.999, -15.907], [3.084, 3.046, -14.862], [0.742, 1.696, -14.847], [1.342, 6.017, -14.346], [-0.944, 4.695, -14.289], [-1.279, 2.373, -13.317], [1.2, 3.644, -13.24], [-3.069, 5.451, -13.239], [3.213, 5.487, -10.952], [1.585, 2.817, -10.717], [1.577, 8.275, -10.665], [0.005, 5.509, -10.521], [1.598, 0.95, -10.089], [1.626, 6.414, -10.086], [3.19, 3.686, -10.045], [-0.038, 3.673, -10.033], [3.185, 3.689, -8.113], [1.62, 6.433, -8.113], [-0.018, 3.668, -8.088], [1.593, 0.939, -8.094], [0.002, 5.528, -7.481], [4.788, 2.758, -7.482], [1.59, 2.768, -7.461], [3.186, 5.515, -7.445], [-1.597, 2.758, -5.498], [-0.001, 5.524, -5.515], [-0.0, -0.003, -5.517], [1.593, 2.762, -5.506], [1.591, 6.443, -4.876], [-1.596, 6.441, -4.879], [3.19, 3.677, -4.875], [-0.001, 3.684, -4.876], [1.594, 6.443, -2.917], [-1.594, 6.443, -2.917], [3.188, 3.682, -2.917], [0.0, 3.682, -2.917], [-1.594, 2.761, -2.277], [0.0, 5.522, -2.277], [0.0, 0.0, -2.277], [1.594, 2.761, -2.277], [-1.594, 2.761, -0.32], [0.0, 5.522, -0.32], [0.0, 0.0, -0.32], [1.594, 2.761, -0.32], [1.594, 6.443, 0.32], [-1.594, 6.443, 0.32], [3.188, 3.682, 0.32], [0.0, 3.682, 0.32], [1.594, 6.443, 2.277], [-1.594, 6.443, 2.277], [3.188, 3.682, 2.277], [0.0, 3.682, 2.277], [-1.594, 2.761, 2.917], [0.0, 5.522, 2.917], [0.0, 0.0, 2.917], [1.594, 2.761, 2.917], [-1.594, 2.761, 4.88], [0.003, 5.521, 4.88], [0.0, 0.003, 4.878], [1.6, 2.756, 4.874], [1.596, 6.449, 5.503], [-1.591, 6.44, 5.509], [3.188, 3.681, 5.507], [0.009, 3.677, 5.496], [0.024, 3.667, 7.455], [1.6, 6.46, 7.467], [3.187, 3.685, 7.474], [-1.586, 6.437, 7.476], [0.015, 5.506, 8.068], [-1.585, 2.773, 8.065], [-0.003, 0.019, 8.111], [1.608, 2.746, 8.125], [0.068, 5.462, 10.022], [-1.581, 2.826, 10.02], [4.748, 2.78, 10.092], [1.598, 2.731, 10.116], [1.588, 6.471, 10.613], [-1.543, 6.369, 10.676], [3.153, 3.75, 10.689], [0.025, 3.643, 10.712], [1.673, 6.534, 12.545], [0.022, 3.594, 12.717], [-1.333, 5.793, 12.751], [2.743, 4.303, 12.798], [2.335, 2.258, 14.137], [-0.061, 0.91, 14.153], [0.583, 5.427, 14.468], [-1.849, 3.975, 14.576], [0.318, 3.08, 15.484], [2.685, 4.43, 15.553], [-1.408, 6.039, 15.929], [0.95, 7.457, 15.925], [-1.655, 3.707, 17.077], [0.736, 5.099, 17.041], [-0.275, 1.352, 17.296], [2.082, 2.7, 17.315], [1.058, 7.287, 18.461], [-1.313, 5.876, 18.464], [2.519, 4.742, 18.821], [0.15, 3.364, 18.786], [-0.117, 1.061, 19.868], [2.259, 2.423, 19.888], [-1.893, 4.124, 20.2], [0.489, 5.513, 20.209], [2.681, 4.503, 21.433]]}}, {"contact_face": "(100)", "contact_strains_percent": [4.8, -5.1], "area_angstrom2": 70.4, "formula": "Ga72N72Ni68Sb24", "electron_barrier_eV": 1.35, "hole_barrier_eV": 1.8, "interface_energy_J_per_m2": 1.56, "rough_electron_barrier_at_the_opposite_face_eV": 1.17, "k_mesh": [6, 2, 1], "largest_force_eV_per_angstrom": 0.071, "relaxation_settled": true, "thickest_mixed_layer_angstrom": 0.0, "contact_atoms": 92, "contact_atoms_over_3.6_angstrom_from_the_semiconductors": 72, "structure_from_the_learned_potential": {"lattice_angstrom": [[4.783, 2.761, 0.0], [-6.377, 11.045, 0.0], [1.214, -1.643, 40.659]], "species": ["Sb", "Sb", "Ni", "Ni", "Ni", "Ni", "Sb", "Ni", "Ni", "Ni", "Ni", "Ni", "Sb", "Ni", "Sb", "Ni", "Sb", "Ni", "Ni", "Ni", "Ni", "Ni", "Ni", "Ni", "Ga", "Ga", "Ga", "Ga", "Ga", "Ga", "Ga", "Ga", "N", "N", "N", "N", "N", "N", "N", "N", "Ga", "Ga", "Ga", "Ga", "Ga", "Ga", "Ga", "Ga", "N", "N", "N", "N", "N", "N", "N", "N", "Ga", "Ga", "Ga", "Ga", "Ga", "Ga", "Ga", "Ga", "N", "N", "N", "N", "N", "N", "N", "N", "Ga", "Ga", "Ga", "Ga", "Ga", "Ga", "Ga", "Ga", "N", "N", "N", "N", "N", "N", "N", "N", "Ga", "Ga", "Ga", "Ga", "Ga", "Ga", "Ga", "Ga", "N", "N", "N", "N", "N", "N", "N", "N", "Ga", "Ga", "Ga", "Ga", "Ga", "Ga", "Ga", "Ga", "N", "N", "N", "N", "N", "N", "N", "N", "Ga", "Ga", "Ga", "Ga", "Ga", "Ga", "Ga", "Ga", "N", "N", "N", "N", "N", "N", "N", "N", "Ga", "Ga", "Ga", "Ga", "Ga", "Ga", "Ga", "Ga", "N", "N", "N", "N", "N", "N", "N", "N", "Ga", "Ga", "Ga", "Ga", "Ga", "Ga", "Ga", "Ga", "N", "N", "N", "N", "N", "N", "N", "N", "Ni", "Ni", "Ni", "Ni", "Ni", "Sb", "Sb", "Sb", "Sb", "Sb", "Ni", "Ni", "Sb", "Ni", "Ni", "Ni", "Ni", "Ni", "Ni", "Ni", "Ni", "Ni", "Ni", "Ni", "Ni", "Ni", "Ni", "Ni", "Ni", "Sb", "Sb", "Sb", "Sb", "Sb", "Sb", "Ni", "Ni", "Ni", "Ni", "Ni", "Ni", "Ni", "Ni", "Ni", "Ni", "Ni", "Ni", "Ni", "Ni", "Ni", "Ni", "Ni", "Ni", "Sb", "Sb", "Sb", "Sb", "Sb", "Sb", "Ni", "Ni", "Ni", "Ni", "Ni", "Ni", "Ni", "Ni", "Ni"], "cartesian_positions_angstrom": [[-3.278, 5.878, -15.32], [-5.414, 9.534, -15.265], [1.08, 1.049, -15.35], [3.467, 2.434, -15.352], [1.338, 6.126, -15.33], [-1.036, 4.739, -15.327], [-1.166, 2.171, -15.237], [-3.161, 8.437, -15.311], [-0.782, 9.789, -15.309], [-0.906, 7.24, -15.255], [-3.018, 10.929, -15.273], [1.228, 3.556, -15.261], [-3.871, 12.4, -13.242], [-6.285, 11.01, -13.202], [0.388, 5.03, -13.212], [0.629, 7.6, -13.17], [-1.744, 8.707, -13.192], [-1.969, 3.609, -13.161], [-1.972, 6.083, -13.111], [-4.121, 7.357, -13.121], [-4.069, 9.842, -13.025], [-1.549, 11.247, -13.036], [0.224, 2.422, -13.009], [2.692, 3.886, -12.989], [1.581, 8.281, -10.901], [-0.008, 11.06, -10.862], [-1.577, 2.736, -10.859], [0.009, 0.0, -10.805], [1.58, 2.768, -10.673], [-3.179, 11.015, -10.659], [-0.005, 5.536, -10.514], [-1.582, 8.273, -10.484], [1.62, 6.454, -10.083], [3.191, 3.676, -10.078], [-1.59, 11.962, -10.077], [0.025, 9.22, -10.069], [-1.629, 6.419, -10.036], [-4.78, 11.958, -10.056], [-0.017, 3.668, -10.04], [-3.21, 9.187, -10.032], [1.617, 6.45, -8.113], [3.192, 3.679, -8.111], [-1.59, 11.965, -8.111], [0.022, 9.217, -8.103], [1.59, 0.915, -8.093], [-0.004, 3.66, -8.072], [-3.209, 9.206, -8.063], [-1.61, 6.427, -8.051], [-1.59, 8.286, -7.48], [0.009, 5.519, -7.481], [-3.187, 11.048, -7.465], [1.599, 2.755, -7.467], [4.781, 2.757, -7.47], [3.185, 5.513, -7.459], [-0.008, 11.042, -7.453], [1.587, 8.274, -7.449], [-4.787, 8.284, -5.498], [-3.187, 11.049, -5.505], [-3.191, 5.518, -5.494], [-1.591, 8.286, -5.508], [-1.595, 2.757, -5.502], [0.006, 5.521, -5.509], [-0.0, -0.001, -5.51], [1.598, 2.759, -5.506], [-1.596, 11.966, -4.871], [-4.784, 11.964, -4.875], [-0.001, 9.204, -4.871], [-3.188, 9.204, -4.877], [1.595, 6.439, -4.871], [-1.592, 6.442, -4.88], [3.189, 3.679, -4.873], [0.0, 3.68, -4.878], [-1.594, 11.965, -2.917], [-4.783, 11.965, -2.917], [0.0, 9.204, -2.917], [-3.188, 9.204, -2.917], [1.594, 6.443, -2.917], [-1.594, 6.443, -2.917], [3.188, 3.682, -2.917], [0.0, 3.682, -2.917], [-4.783, 8.284, -2.277], [-3.188, 11.045, -2.277], [-3.188, 5.522, -2.277], [-1.594, 8.284, -2.277], [-1.594, 2.761, -2.277], [0.0, 5.522, -2.277], [0.0, 0.0, -2.277], [1.594, 2.761, -2.277], [-4.783, 8.284, -0.32], [-3.188, 11.045, -0.32], [-3.188, 5.522, -0.32], [-1.594, 8.284, -0.32], [-1.594, 2.761, -0.32], [0.0, 5.522, -0.32], [0.0, 0.0, -0.32], [1.594, 2.761, -0.32], [-1.594, 11.965, 0.32], [-4.783, 11.965, 0.32], [0.0, 9.204, 0.32], [-3.188, 9.204, 0.32], [1.594, 6.443, 0.32], [-1.594, 6.443, 0.32], [3.188, 3.682, 0.32], [0.0, 3.682, 0.32], [-1.594, 11.965, 2.277], [-4.783, 11.965, 2.277], [0.0, 9.204, 2.277], [-3.188, 9.204, 2.277], [1.594, 6.443, 2.277], [-1.594, 6.443, 2.277], [3.188, 3.682, 2.277], [0.0, 3.682, 2.277], [-4.783, 8.284, 2.917], [-3.188, 11.045, 2.917], [-3.188, 5.522, 2.917], [-1.594, 8.284, 2.917], [-1.594, 2.761, 2.917], [0.0, 5.522, 2.917], [0.0, 0.0, 2.917], [1.594, 2.761, 2.917], [-4.785, 8.284, 4.861], [-3.194, 11.048, 4.86], [-3.182, 5.52, 4.87], [-1.596, 8.28, 4.861], [-1.586, 2.769, 4.877], [0.004, 5.522, 4.871], [-0.001, 0.01, 4.869], [1.594, 2.769, 4.87], [-1.601, 11.97, 5.485], [-4.782, 11.975, 5.513], [-0.001, 9.199, 5.487], [-3.19, 9.205, 5.495], [1.596, 6.439, 5.518], [-1.588, 6.442, 5.516], [3.184, 3.688, 5.516], [0.007, 3.688, 5.538], [-1.616, 11.964, 7.424], [-0.014, 9.19, 7.427], [-3.191, 9.206, 7.441], [3.183, 3.687, 7.467], [1.593, 6.44, 7.47], [1.603, 0.939, 7.468], [-1.577, 6.445, 7.471], [0.022, 3.698, 7.504], [-0.018, 11.038, 8.023], [-6.374, 11.045, 8.056], [-3.191, 5.529, 8.063], [-3.192, 11.036, 8.096], [-1.608, 8.289, 8.098], [-1.587, 2.768, 8.109], [1.61, 2.768, 8.166], [0.011, 5.538, 8.17], [-0.09, 11.001, 9.939], [-6.338, 11.01, 9.984], [-3.201, 5.578, 9.992], [-1.545, 2.791, 10.046], [-3.201, 11.031, 10.069], [-1.618, 8.285, 10.072], [1.623, 2.752, 10.166], [0.001, 5.557, 10.173], [-3.277, 9.159, 10.635], [-1.623, 11.957, 10.653], [-0.027, 9.194, 10.649], [3.261, 3.706, 10.7], [1.651, 6.497, 10.708], [-4.774, 11.928, 10.701], [-1.626, 6.476, 10.708], [0.034, 3.703, 10.751], [0.209, 9.12, 12.555], [-1.58, 12.22, 12.569], [-2.017, 6.699, 12.587], [-4.742, 11.499, 12.581], [-0.259, 3.516, 12.63], [-3.961, 8.769, 12.665], [4.052, 3.814, 12.724], [2.166, 7.092, 12.735], [-0.989, 7.975, 14.556], [-3.123, 11.601, 14.568], [-0.812, 10.534, 14.656], [-1.411, 2.794, 14.676], [1.052, 4.212, 14.712], [-3.378, 6.529, 14.7], [-5.469, 10.272, 14.704], [-1.184, 5.401, 14.722], [0.918, 1.723, 14.747], [3.287, 3.032, 14.881], [1.133, 6.732, 14.883], [-3.188, 9.109, 14.917], [0.4, 8.147, 16.829], [-1.73, 11.872, 16.758], [2.525, 4.493, 16.865], [-1.946, 6.853, 16.774], [-4.042, 10.498, 16.84], [0.163, 3.097, 16.857], [-1.777, 9.356, 16.889], [2.401, 1.95, 16.896], [0.251, 5.61, 16.904], [-4.246, 7.923, 16.886], [0.052, 0.576, 16.897], [-2.082, 4.274, 16.878], [-0.524, 7.031, 18.98], [-2.619, 10.728, 18.973], [1.614, 3.355, 19.001], [-2.894, 5.666, 18.972], [-5.033, 9.339, 18.97], [-0.783, 1.969, 19.006], [-0.349, 9.526, 18.993], [-2.482, 13.22, 18.978], [1.763, 5.863, 18.978], [-2.757, 8.164, 18.966], [-4.872, 11.834, 18.994], [-0.632, 4.458, 18.998], [0.417, 8.174, 21.104], [-1.704, 11.857, 21.101], [2.544, 4.495, 21.117], [-1.961, 6.8, 21.11], [-4.086, 10.481, 21.095], [0.161, 3.115, 21.119], [-1.82, 9.3, 21.105], [2.436, 1.937, 21.116], [0.308, 5.621, 21.102], [-4.205, 7.92, 21.103], [0.042, 0.554, 21.117], [-2.088, 4.24, 21.109], [-0.514, 7.045, 23.23], [-2.639, 10.72, 23.209], [1.619, 3.35, 23.23], [-2.907, 5.666, 23.23], [-5.032, 9.344, 23.211], [-0.783, 1.984, 23.237], [-0.357, 9.556, 23.242], [-2.481, 13.237, 23.249], [1.754, 5.866, 23.233], [-2.771, 8.165, 23.246], [-4.9, 11.841, 23.25], [-0.627, 4.489, 23.225]]}, "structure_relaxed_in_r2scan": {"lattice_angstrom": [[4.783, 2.761, 0.0], [-6.377, 11.045, 0.0], [1.247, -1.696, 40.67]], "species": ["Sb", "Sb", "Ni", "Ni", "Ni", "Ni", "Sb", "Ni", "Ni", "Ni", "Ni", "Ni", "Sb", "Ni", "Sb", "Ni", "Sb", "Ni", "Ni", "Ni", "Ni", "Ni", "Ni", "Ni", "Ga", "Ga", "Ga", "Ga", "Ga", "Ga", "Ga", "Ga", "N", "N", "N", "N", "N", "N", "N", "N", "Ga", "Ga", "Ga", "Ga", "Ga", "Ga", "Ga", "Ga", "N", "N", "N", "N", "N", "N", "N", "N", "Ga", "Ga", "Ga", "Ga", "Ga", "Ga", "Ga", "Ga", "N", "N", "N", "N", "N", "N", "N", "N", "Ga", "Ga", "Ga", "Ga", "Ga", "Ga", "Ga", "Ga", "N", "N", "N", "N", "N", "N", "N", "N", "Ga", "Ga", "Ga", "Ga", "Ga", "Ga", "Ga", "Ga", "N", "N", "N", "N", "N", "N", "N", "N", "Ga", "Ga", "Ga", "Ga", "Ga", "Ga", "Ga", "Ga", "N", "N", "N", "N", "N", "N", "N", "N", "Ga", "Ga", "Ga", "Ga", "Ga", "Ga", "Ga", "Ga", "N", "N", "N", "N", "N", "N", "N", "N", "Ga", "Ga", "Ga", "Ga", "Ga", "Ga", "Ga", "Ga", "N", "N", "N", "N", "N", "N", "N", "N", "Ga", "Ga", "Ga", "Ga", "Ga", "Ga", "Ga", "Ga", "N", "N", "N", "N", "N", "N", "N", "N", "Ni", "Ni", "Ni", "Ni", "Ni", "Sb", "Sb", "Sb", "Sb", "Sb", "Ni", "Ni", "Sb", "Ni", "Ni", "Ni", "Ni", "Ni", "Ni", "Ni", "Ni", "Ni", "Ni", "Ni", "Ni", "Ni", "Ni", "Ni", "Ni", "Sb", "Sb", "Sb", "Sb", "Sb", "Sb", "Ni", "Ni", "Ni", "Ni", "Ni", "Ni", "Ni", "Ni", "Ni", "Ni", "Ni", "Ni", "Ni", "Ni", "Ni", "Ni", "Ni", "Ni", "Sb", "Sb", "Sb", "Sb", "Sb", "Sb", "Ni", "Ni", "Ni", "Ni", "Ni", "Ni", "Ni", "Ni", "Ni"], "cartesian_positions_angstrom": [[-3.292, 5.899, -15.312], [-5.411, 9.522, -15.202], [1.087, 1.037, -15.391], [3.471, 2.424, -15.398], [1.348, 6.12, -15.349], [-1.043, 4.728, -15.35], [-1.159, 2.156, -15.166], [-3.138, 8.451, -15.329], [-0.806, 9.771, -15.332], [-0.902, 7.228, -15.238], [-3.015, 10.932, -15.27], [1.224, 3.555, -15.243], [-3.866, 12.4, -13.286], [-6.302, 11.018, -13.238], [0.369, 5.043, -13.231], [0.646, 7.599, -13.179], [-1.734, 8.68, -13.195], [-1.957, 3.572, -13.16], [-1.989, 6.066, -13.126], [-4.139, 7.379, -13.144], [-4.029, 9.877, -12.998], [-1.59, 11.226, -13.003], [0.271, 2.431, -12.958], [2.648, 3.856, -12.931], [1.584, 8.285, -10.902], [-0.006, 11.065, -10.866], [-1.575, 2.743, -10.858], [0.006, 0.009, -10.819], [1.577, 2.777, -10.696], [-3.181, 11.016, -10.692], [0.005, 5.535, -10.521], [-1.58, 8.285, -10.491], [1.624, 6.462, -10.075], [3.193, 3.682, -10.072], [-1.591, 11.969, -10.084], [0.033, 9.226, -10.065], [-1.622, 6.425, -10.037], [-4.778, 11.964, -10.068], [-0.018, 3.675, -10.028], [-3.21, 9.191, -10.026], [1.617, 6.454, -8.114], [3.19, 3.682, -8.116], [-1.592, 11.968, -8.123], [0.025, 9.221, -8.107], [1.591, 0.918, -8.11], [-0.004, 3.662, -8.075], [-3.211, 9.211, -8.07], [-1.609, 6.43, -8.063], [-1.59, 8.29, -7.479], [0.009, 5.523, -7.475], [-3.188, 11.053, -7.465], [1.599, 2.756, -7.464], [4.782, 2.76, -7.472], [3.184, 5.515, -7.454], [-0.01, 11.047, -7.451], [1.59, 8.28, -7.446], [-4.788, 8.285, -5.5], [-3.189, 11.05, -5.509], [-3.191, 5.52, -5.496], [-1.592, 8.287, -5.511], [-1.596, 2.757, -5.503], [0.005, 5.522, -5.51], [-0.0, -0.001, -5.515], [1.597, 2.758, -5.508], [-1.596, 11.968, -4.87], [-4.784, 11.964, -4.873], [-0.001, 9.205, -4.87], [-3.187, 9.206, -4.876], [1.595, 6.441, -4.869], [-1.591, 6.444, -4.877], [3.19, 3.679, -4.871], [0.001, 3.682, -4.876], [-1.594, 11.965, -2.917], [-4.783, 11.965, -2.917], [0.0, 9.204, -2.917], [-3.188, 9.204, -2.917], [1.594, 6.443, -2.917], [-1.594, 6.443, -2.917], [3.188, 3.682, -2.917], [0.0, 3.682, -2.917], [-4.783, 8.284, -2.277], [-3.188, 11.045, -2.277], [-3.188, 5.522, -2.277], [-1.594, 8.284, -2.277], [-1.594, 2.761, -2.277], [0.0, 5.522, -2.277], [0.0, 0.0, -2.277], [1.594, 2.761, -2.277], [-4.783, 8.284, -0.32], [-3.188, 11.045, -0.32], [-3.188, 5.522, -0.32], [-1.594, 8.284, -0.32], [-1.594, 2.761, -0.32], [0.0, 5.522, -0.32], [0.0, 0.0, -0.32], [1.594, 2.761, -0.32], [-1.594, 11.965, 0.32], [-4.783, 11.965, 0.32], [0.0, 9.204, 0.32], [-3.188, 9.204, 0.32], [1.594, 6.443, 0.32], [-1.594, 6.443, 0.32], [3.188, 3.682, 0.32], [0.0, 3.682, 0.32], [-1.594, 11.965, 2.277], [-4.783, 11.965, 2.277], [0.0, 9.204, 2.277], [-3.188, 9.204, 2.277], [1.594, 6.443, 2.277], [-1.594, 6.443, 2.277], [3.188, 3.682, 2.277], [0.0, 3.682, 2.277], [-4.783, 8.284, 2.917], [-3.188, 11.045, 2.917], [-3.188, 5.522, 2.917], [-1.594, 8.284, 2.917], [-1.594, 2.761, 2.917], [0.0, 5.522, 2.917], [0.0, 0.0, 2.917], [1.594, 2.761, 2.917], [-4.788, 8.286, 4.864], [-3.198, 11.05, 4.862], [-3.185, 5.523, 4.873], [-1.599, 8.282, 4.863], [-1.59, 2.771, 4.879], [0.002, 5.525, 4.873], [-0.004, 0.013, 4.871], [1.591, 2.772, 4.872], [-1.603, 11.972, 5.484], [-4.784, 11.98, 5.512], [-0.004, 9.203, 5.488], [-3.192, 9.208, 5.494], [1.594, 6.444, 5.517], [-1.589, 6.445, 5.516], [3.183, 3.692, 5.515], [0.004, 3.692, 5.538], [-1.621, 11.97, 7.424], [-0.021, 9.198, 7.43], [-3.199, 9.211, 7.443], [3.178, 3.698, 7.47], [1.589, 6.448, 7.472], [1.6, 0.947, 7.469], [-1.581, 6.455, 7.474], [0.021, 3.709, 7.506], [-0.026, 11.045, 8.027], [-6.379, 11.053, 8.051], [-3.195, 5.537, 8.06], [-3.197, 11.042, 8.095], [-1.615, 8.299, 8.102], [-1.588, 2.78, 8.108], [1.607, 2.776, 8.168], [0.006, 5.548, 8.173], [-0.104, 11.011, 9.944], [-6.343, 11.021, 9.977], [-3.21, 5.594, 9.99], [-1.546, 2.813, 10.046], [-3.211, 11.046, 10.074], [-1.627, 8.297, 10.082], [1.615, 2.77, 10.174], [-0.004, 5.571, 10.181], [-3.294, 9.171, 10.642], [-1.636, 11.977, 10.648], [-0.032, 9.206, 10.643], [3.262, 3.728, 10.696], [1.65, 6.515, 10.708], [-4.784, 11.946, 10.689], [-1.633, 6.489, 10.704], [0.028, 3.722, 10.749], [0.228, 9.109, 12.557], [-1.666, 12.289, 12.579], [-2.029, 6.768, 12.587], [-4.7, 11.491, 12.574], [-0.275, 3.552, 12.645], [-4.026, 8.811, 12.665], [4.077, 3.857, 12.695], [2.166, 7.132, 12.724], [-0.943, 7.956, 14.553], [-3.139, 11.562, 14.582], [-0.824, 10.527, 14.631], [-1.446, 2.756, 14.646], [1.062, 4.181, 14.725], [-3.382, 6.504, 14.702], [-5.43, 10.255, 14.703], [-1.171, 5.374, 14.703], [0.897, 1.722, 14.728], [3.313, 2.989, 14.825], [1.15, 6.694, 14.879], [-3.142, 9.051, 14.904], [0.42, 8.116, 16.841], [-1.72, 11.864, 16.718], [2.54, 4.488, 16.84], [-1.936, 6.858, 16.726], [-4.032, 10.452, 16.845], [0.153, 3.071, 16.842], [-1.753, 9.355, 16.887], [2.404, 1.934, 16.877], [0.242, 5.581, 16.907], [-4.254, 7.899, 16.874], [0.06, 0.561, 16.88], [-2.077, 4.281, 16.876], [-0.524, 7.002, 18.976], [-2.603, 10.708, 18.966], [1.631, 3.339, 18.992], [-2.866, 5.655, 18.981], [-5.028, 9.315, 18.967], [-0.79, 1.934, 19.001], [-0.316, 9.504, 19.002], [-2.462, 13.204, 18.963], [1.777, 5.866, 18.978], [-2.764, 8.152, 18.948], [-4.877, 11.812, 18.995], [-0.632, 4.407, 19.0], [0.411, 8.172, 21.104], [-1.714, 11.853, 21.094], [2.524, 4.497, 21.122], [-1.958, 6.817, 21.114], [-4.08, 10.502, 21.081], [0.17, 3.112, 21.114], [-1.819, 9.302, 21.119], [2.44, 1.942, 21.128], [0.296, 5.62, 21.105], [-4.201, 7.926, 21.11], [0.032, 0.55, 21.124], [-2.088, 4.242, 21.116], [-0.493, 7.008, 23.216], [-2.618, 10.681, 23.188], [1.641, 3.308, 23.232], [-2.89, 5.639, 23.217], [-5.016, 9.322, 23.171], [-0.765, 1.952, 23.215], [-0.323, 9.539, 23.278], [-2.456, 13.219, 23.289], [1.776, 5.834, 23.259], [-2.77, 8.128, 23.294], [-4.895, 11.81, 23.282], [-0.613, 4.453, 23.249]]}}, {"contact_face": "(001)", "contact_strains_percent": [4.8, 0.1], "area_angstrom2": 70.4, "formula": "Ga72N72Ni59Sb24", "electron_barrier_eV": 2.08, "hole_barrier_eV": 1.07, "interface_energy_J_per_m2": 1.74, "rough_electron_barrier_at_the_opposite_face_eV": 0.96, "k_mesh": [6, 2, 1], "largest_force_eV_per_angstrom": 0.041, "relaxation_settled": true, "thickest_mixed_layer_angstrom": 0.0, "contact_atoms": 83, "contact_atoms_over_3.6_angstrom_from_the_semiconductors": 69, "structure_from_the_learned_potential": {"lattice_angstrom": [[4.783, 2.761, 0.0], [-6.377, 11.045, 0.0], [-1.45, 4.849, 40.234]], "species": ["Ni", "Ni", "Ni", "Ni", "Ni", "Ni", "Ni", "Ni", "Ni", "Sb", "Sb", "Sb", "Sb", "Sb", "Ni", "Sb", "Ni", "Ni", "Ga", "N", "Ga", "N", "Ga", "Ga", "Ga", "Ga", "Ga", "N", "N", "N", "Ga", "N", "N", "N", "N", "Ga", "Ga", "Ga", "N", "Ga", "Ga", "Ga", "Ga", "N", "N", "N", "N", "Ga", "N", "N", "Ga", "Ga", "Ga", "Ga", "Ga", "Ga", "Ga", "Ga", "N", "N", "N", "N", "N", "N", "N", "N", "Ga", "Ga", "Ga", "Ga", "Ga", "Ga", "Ga", "Ga", "N", "N", "N", "N", "N", "N", "N", "N", "Ga", "Ga", "Ga", "Ga", "Ga", "Ga", "Ga", "Ga", "N", "N", "N", "N", "N", "N", "N", "N", "Ga", "Ga", "Ga", "Ga", "Ga", "Ga", "Ga", "Ga", "N", "N", "N", "N", "N", "N", "N", "N", "Ga", "Ga", "Ga", "Ga", "Ga", "Ga", "Ga", "Ga", "N", "N", "N", "N", "N", "N", "N", "N", "Ga", "Ga", "Ga", "Ga", "Ga", "Ga", "Ga", "Ga", "N", "N", "N", "N", "N", "N", "N", "N", "Ga", "Ga", "Ga", "Ga", "Ga", "Ga", "Ga", "Ga", "N", "N", "N", "N", "N", "N", "N", "N", "Ni", "Ni", "Sb", "Sb", "Sb", "Sb", "Sb", "Ni", "Sb", "Ni", "Ni", "Ni", "Ni", "Ni", "Ni", "Ni", "Ni", "Ni", "Ni", "Ni", "Ni", "Ni", "Ni", "Sb", "Sb", "Sb", "Ni", "Ni", "Ni", "Ni", "Ni", "Ni", "Sb", "Sb", "Sb", "Ni", "Ni", "Ni", "Ni", "Ni", "Ni", "Ni", "Ni", "Ni", "Ni", "Ni", "Ni", "Sb", "Sb", "Sb", "Ni", "Ni", "Ni", "Ni", "Ni", "Ni", "Sb", "Sb", "Sb", "Ni", "Ni", "Ni", "Ni", "Ni", "Ni"], "cartesian_positions_angstrom": [[-3.837, 10.442, -15.331], [-1.458, 11.938, -15.337], [0.382, 3.202, -15.21], [0.719, 8.233, -15.212], [2.887, 4.514, -15.216], [-1.756, 6.805, -15.187], [0.497, 5.689, -14.551], [2.606, 1.952, -14.929], [-1.539, 9.4, -14.739], [0.409, 0.676, -14.842], [-1.83, 4.303, -14.418], [-3.967, 7.963, -14.578], [-0.566, 7.628, -13.11], [1.665, 3.859, -13.093], [-5.138, 9.6, -13.035], [-2.706, 11.121, -13.196], [1.558, 6.38, -12.306], [3.871, 2.59, -13.021], [-6.351, 10.982, -10.845], [1.584, 6.439, -10.063], [-0.017, 5.492, -10.659], [3.218, 3.674, -10.024], [-1.567, 8.29, -10.66], [1.629, 2.744, -10.629], [-3.17, 11.043, -10.544], [-4.809, 8.399, -10.869], [-1.588, 2.715, -10.692], [0.022, 9.276, -10.134], [-3.164, 9.175, -10.07], [-0.017, 3.658, -10.07], [-3.202, 5.533, -10.722], [-1.604, 6.422, -10.076], [1.58, 0.909, -10.075], [-1.588, 11.968, -9.978], [3.183, 5.52, -7.463], [-0.006, 3.668, -8.076], [1.579, 0.91, -8.083], [-1.598, 6.436, -8.084], [1.584, 8.287, -7.488], [-1.583, 11.969, -8.058], [0.006, 9.235, -8.128], [-3.188, 9.188, -8.085], [3.204, 3.671, -8.073], [-4.773, 8.28, -7.453], [1.592, 2.756, -7.474], [-3.195, 11.034, -7.473], [-1.574, 8.282, -7.496], [1.594, 6.44, -8.054], [-0.004, 5.514, -7.482], [0.001, -0.0, -7.439], [-4.778, 8.281, -5.495], [-3.189, 11.041, -5.504], [-3.193, 5.527, -5.506], [-1.587, 8.286, -5.514], [-1.594, 2.759, -5.492], [-0.003, 5.52, -5.499], [0.003, -0.001, -5.487], [1.596, 2.757, -5.502], [-1.594, 11.96, -4.877], [-4.779, 11.965, -4.875], [0.0, 9.201, -4.879], [-3.182, 9.2, -4.881], [1.591, 6.445, -4.886], [-1.596, 6.443, -4.889], [3.186, 3.681, -4.876], [0.0, 3.68, -4.882], [-1.594, 11.965, -2.917], [-4.783, 11.965, -2.917], [0.0, 9.204, -2.917], [-3.188, 9.204, -2.917], [1.594, 6.443, -2.917], [-1.594, 6.443, -2.917], [3.188, 3.682, -2.917], [0.0, 3.682, -2.917], [-4.783, 8.284, -2.277], [-3.188, 11.045, -2.277], [-3.188, 5.522, -2.277], [-1.594, 8.284, -2.277], [-1.594, 2.761, -2.277], [0.0, 5.522, -2.277], [0.0, 0.0, -2.277], [1.594, 2.761, -2.277], [-4.783, 8.284, -0.32], [-3.188, 11.045, -0.32], [-3.188, 5.522, -0.32], [-1.594, 8.284, -0.32], [-1.594, 2.761, -0.32], [0.0, 5.522, -0.32], [0.0, 0.0, -0.32], [1.594, 2.761, -0.32], [-1.594, 11.965, 0.32], [-4.783, 11.965, 0.32], [0.0, 9.204, 0.32], [-3.188, 9.204, 0.32], [1.594, 6.443, 0.32], [-1.594, 6.443, 0.32], [3.188, 3.682, 0.32], [0.0, 3.682, 0.32], [-1.594, 11.965, 2.277], [-4.783, 11.965, 2.277], [0.0, 9.204, 2.277], [-3.188, 9.204, 2.277], [1.594, 6.443, 2.277], [-1.594, 6.443, 2.277], [3.188, 3.682, 2.277], [0.0, 3.682, 2.277], [-4.783, 8.284, 2.917], [-3.188, 11.045, 2.917], [-3.188, 5.522, 2.917], [-1.594, 8.284, 2.917], [-1.594, 2.761, 2.917], [0.0, 5.522, 2.917], [0.0, 0.0, 2.917], [1.594, 2.761, 2.917], [-4.782, 8.286, 4.884], [-3.185, 11.042, 4.876], [-3.192, 5.53, 4.872], [-1.597, 8.292, 4.875], [-1.592, 2.764, 4.862], [-0.0, 5.528, 4.871], [0.003, -0.004, 4.873], [1.597, 2.761, 4.871], [-1.598, 11.963, 5.52], [-4.779, 11.962, 5.503], [-0.006, 9.206, 5.519], [-3.188, 9.207, 5.53], [1.599, 6.448, 5.488], [-1.597, 6.452, 5.5], [3.193, 3.686, 5.49], [-0.001, 3.682, 5.49], [1.613, 6.451, 7.441], [3.201, 3.697, 7.443], [-4.778, 11.96, 7.458], [-1.6, 6.456, 7.455], [-3.196, 9.203, 7.5], [-0.01, 3.678, 7.445], [-0.008, 9.208, 7.487], [-1.598, 11.962, 7.488], [0.008, 5.535, 8.028], [1.606, 2.766, 8.036], [0.002, 0.009, 8.081], [-3.183, 5.525, 8.078], [-4.785, 8.285, 8.118], [3.183, 5.522, 8.092], [-1.605, 8.276, 8.145], [-3.203, 11.044, 8.146], [1.588, 2.853, 9.97], [0.072, 5.482, 9.959], [1.544, 8.296, 10.039], [-1.614, 13.764, 10.042], [-0.08, 11.003, 10.1], [-1.516, 8.276, 10.12], [-3.159, 11.122, 10.122], [-1.564, 2.783, 10.097], [0.012, 3.699, 10.6], [-1.587, 11.987, 10.695], [0.017, 9.206, 10.695], [-1.558, 6.376, 10.655], [1.552, 0.992, 10.662], [1.59, 6.455, 10.659], [3.193, 3.68, 10.667], [-3.194, 9.204, 10.712], [1.411, 6.754, 12.528], [3.372, 3.366, 12.535], [1.05, 1.604, 12.635], [-1.266, 5.615, 12.621], [-3.271, 9.155, 12.77], [0.19, 8.689, 13.984], [-1.942, 12.377, 13.998], [-0.083, 3.619, 14.025], [2.315, 5.012, 14.111], [-2.237, 7.366, 14.173], [-4.3, 10.936, 14.181], [0.065, 6.192, 14.668], [2.214, 2.471, 14.687], [-1.97, 9.899, 14.729], [-4.564, 8.402, 14.734], [-0.228, 1.052, 14.753], [-2.383, 4.789, 14.737], [-3.093, 11.694, 16.282], [1.1, 4.304, 16.23], [-0.975, 8.031, 16.271], [-5.563, 10.266, 16.289], [-1.269, 2.942, 16.248], [-3.45, 6.604, 16.28], [-3.266, 9.15, 16.85], [1.002, 1.768, 16.836], [-1.144, 5.493, 16.809], [-0.879, 10.53, 16.899], [3.358, 3.154, 16.861], [1.229, 6.837, 16.832], [-4.329, 10.98, 18.502], [-0.078, 3.622, 18.454], [-2.21, 7.318, 18.492], [-1.938, 12.356, 18.533], [2.308, 4.994, 18.445], [0.172, 8.7, 18.522], [-2.084, 9.834, 19.109], [2.184, 2.465, 19.055], [0.057, 6.166, 19.012], [-4.457, 8.466, 19.102], [-0.215, 1.078, 19.045], [-2.355, 4.772, 18.982], [-3.146, 11.669, 20.67], [1.109, 4.316, 20.591], [-1.017, 7.99, 20.667], [-5.524, 10.3, 20.669], [-1.274, 2.923, 20.582], [-3.403, 6.632, 20.655], [-3.275, 9.151, 21.268], [0.98, 1.781, 21.181], [-1.164, 5.453, 21.099], [-0.877, 10.541, 21.27], [3.373, 3.158, 21.198], [1.271, 6.86, 21.107], [-4.34, 10.976, 22.894], [-0.089, 3.622, 22.792], [-2.229, 7.34, 22.888], [-1.947, 12.366, 22.892], [2.311, 4.989, 22.789], [0.17, 8.731, 22.872], [-2.113, 9.852, 23.521], [2.149, 2.438, 23.408], [0.045, 6.184, 23.193], [-4.444, 8.484, 23.561], [-0.186, 1.116, 23.397], [-2.339, 4.797, 23.302]]}, "structure_relaxed_in_r2scan": {"lattice_angstrom": [[4.783, 2.761, 0.0], [-6.377, 11.045, 0.0], [-1.456, 4.851, 40.335]], "species": ["Ni", "Ni", "Ni", "Ni", "Ni", "Ni", "Ni", "Ni", "Ni", "Sb", "Sb", "Sb", "Sb", "Sb", "Ni", "Sb", "Ni", "Ni", "Ga", "N", "Ga", "N", "Ga", "Ga", "Ga", "Ga", "Ga", "N", "N", "N", "Ga", "N", "N", "N", "N", "Ga", "Ga", "Ga", "N", "Ga", "Ga", "Ga", "Ga", "N", "N", "N", "N", "Ga", "N", "N", "Ga", "Ga", "Ga", "Ga", "Ga", "Ga", "Ga", "Ga", "N", "N", "N", "N", "N", "N", "N", "N", "Ga", "Ga", "Ga", "Ga", "Ga", "Ga", "Ga", "Ga", "N", "N", "N", "N", "N", "N", "N", "N", "Ga", "Ga", "Ga", "Ga", "Ga", "Ga", "Ga", "Ga", "N", "N", "N", "N", "N", "N", "N", "N", "Ga", "Ga", "Ga", "Ga", "Ga", "Ga", "Ga", "Ga", "N", "N", "N", "N", "N", "N", "N", "N", "Ga", "Ga", "Ga", "Ga", "Ga", "Ga", "Ga", "Ga", "N", "N", "N", "N", "N", "N", "N", "N", "Ga", "Ga", "Ga", "Ga", "Ga", "Ga", "Ga", "Ga", "N", "N", "N", "N", "N", "N", "N", "N", "Ga", "Ga", "Ga", "Ga", "Ga", "Ga", "Ga", "Ga", "N", "N", "N", "N", "N", "N", "N", "N", "Ni", "Ni", "Sb", "Sb", "Sb", "Sb", "Sb", "Ni", "Sb", "Ni", "Ni", "Ni", "Ni", "Ni", "Ni", "Ni", "Ni", "Ni", "Ni", "Ni", "Ni", "Ni", "Ni", "Sb", "Sb", "Sb", "Ni", "Ni", "Ni", "Ni", "Ni", "Ni", "Sb", "Sb", "Sb", "Ni", "Ni", "Ni", "Ni", "Ni", "Ni", "Ni", "Ni", "Ni", "Ni", "Ni", "Ni", "Sb", "Sb", "Sb", "Ni", "Ni", "Ni", "Ni", "Ni", "Ni", "Sb", "Sb", "Sb", "Ni", "Ni", "Ni", "Ni", "Ni", "Ni"], "cartesian_positions_angstrom": [[-3.832, 10.438, -15.367], [-1.439, 11.936, -15.406], [0.417, 3.185, -15.297], [0.726, 8.22, -15.252], [2.875, 4.516, -15.289], [-1.76, 6.817, -15.247], [0.466, 5.649, -14.724], [2.625, 1.935, -14.933], [-1.54, 9.405, -14.772], [0.398, 0.67, -14.883], [-1.794, 4.305, -14.534], [-3.972, 7.948, -14.619], [-0.551, 7.598, -13.158], [1.693, 3.86, -13.157], [-5.118, 9.527, -13.03], [-2.676, 11.157, -13.254], [1.567, 6.376, -12.571], [3.91, 2.599, -13.028], [-6.374, 11.016, -10.833], [1.57, 6.442, -9.888], [0.048, 5.54, -10.673], [3.204, 3.717, -10.052], [-1.566, 8.266, -10.675], [1.607, 2.78, -10.637], [-3.171, 11.048, -10.592], [-4.801, 8.364, -10.869], [-1.676, 2.802, -10.742], [0.033, 9.246, -10.149], [-3.164, 9.183, -10.087], [-0.035, 3.681, -10.092], [-3.189, 5.428, -10.764], [-1.606, 6.405, -10.099], [1.582, 0.925, -10.097], [-1.59, 11.976, -10.002], [3.195, 5.519, -7.428], [-0.02, 3.682, -8.101], [1.58, 0.92, -8.106], [-1.601, 6.427, -8.11], [1.583, 8.308, -7.45], [-1.585, 11.973, -8.081], [0.014, 9.226, -8.154], [-3.186, 9.19, -8.108], [3.199, 3.694, -8.102], [-4.775, 8.281, -7.466], [1.589, 2.766, -7.485], [-3.197, 11.039, -7.481], [-1.576, 8.282, -7.502], [1.586, 6.444, -7.987], [-0.026, 5.509, -7.44], [-0.001, 0.007, -7.454], [-4.78, 8.282, -5.51], [-3.192, 11.042, -5.514], [-3.195, 5.538, -5.496], [-1.588, 8.286, -5.526], [-1.588, 2.756, -5.484], [-0.014, 5.517, -5.488], [0.0, 0.002, -5.502], [1.594, 2.761, -5.515], [-1.594, 11.963, -4.881], [-4.781, 11.968, -4.878], [-0.007, 9.208, -4.872], [-3.184, 9.202, -4.883], [1.591, 6.447, -4.878], [-1.598, 6.452, -4.872], [3.186, 3.676, -4.871], [0.005, 3.679, -4.866], [-1.594, 11.965, -2.917], [-4.783, 11.965, -2.917], [0.0, 9.204, -2.917], [-3.188, 9.204, -2.917], [1.594, 6.443, -2.917], [-1.594, 6.443, -2.917], [3.188, 3.682, -2.917], [0.0, 3.682, -2.917], [-4.783, 8.284, -2.277], [-3.188, 11.045, -2.277], [-3.188, 5.522, -2.277], [-1.594, 8.284, -2.277], [-1.594, 2.761, -2.277], [0.0, 5.522, -2.277], [0.0, 0.0, -2.277], [1.594, 2.761, -2.277], [-4.783, 8.284, -0.32], [-3.188, 11.045, -0.32], [-3.188, 5.522, -0.32], [-1.594, 8.284, -0.32], [-1.594, 2.761, -0.32], [0.0, 5.522, -0.32], [0.0, 0.0, -0.32], [1.594, 2.761, -0.32], [-1.594, 11.965, 0.32], [-4.783, 11.965, 0.32], [0.0, 9.204, 0.32], [-3.188, 9.204, 0.32], [1.594, 6.443, 0.32], [-1.594, 6.443, 0.32], [3.188, 3.682, 0.32], [0.0, 3.682, 0.32], [-1.594, 11.965, 2.277], [-4.783, 11.965, 2.277], [0.0, 9.204, 2.277], [-3.188, 9.204, 2.277], [1.594, 6.443, 2.277], [-1.594, 6.443, 2.277], [3.188, 3.682, 2.277], [0.0, 3.682, 2.277], [-4.783, 8.284, 2.917], [-3.188, 11.045, 2.917], [-3.188, 5.522, 2.917], [-1.594, 8.284, 2.917], [-1.594, 2.761, 2.917], [0.0, 5.522, 2.917], [0.0, 0.0, 2.917], [1.594, 2.761, 2.917], [-4.782, 8.286, 4.886], [-3.184, 11.042, 4.878], [-3.192, 5.531, 4.875], [-1.597, 8.292, 4.877], [-1.591, 2.764, 4.864], [0.001, 5.528, 4.873], [0.004, -0.004, 4.876], [1.598, 2.761, 4.872], [-1.596, 11.963, 5.52], [-4.776, 11.964, 5.502], [-0.005, 9.207, 5.519], [-3.188, 9.207, 5.529], [1.601, 6.449, 5.486], [-1.594, 6.452, 5.499], [3.195, 3.686, 5.489], [0.002, 3.684, 5.488], [1.617, 6.453, 7.438], [3.204, 3.699, 7.442], [-4.776, 11.963, 7.459], [-1.597, 6.456, 7.454], [-3.195, 9.203, 7.502], [-0.006, 3.68, 7.441], [-0.006, 9.21, 7.488], [-1.595, 11.962, 7.489], [0.013, 5.535, 8.029], [1.607, 2.772, 8.043], [0.006, 0.009, 8.076], [-3.18, 5.528, 8.073], [-4.784, 8.286, 8.12], [3.19, 5.526, 8.09], [-1.603, 8.277, 8.145], [-3.202, 11.046, 8.146], [1.593, 2.861, 9.978], [0.081, 5.485, 9.958], [1.542, 8.29, 10.032], [-1.62, 13.764, 10.036], [-0.087, 10.998, 10.109], [-1.518, 8.277, 10.124], [-3.159, 11.119, 10.124], [-1.568, 2.78, 10.092], [0.006, 3.701, 10.624], [-1.594, 11.989, 10.701], [0.018, 9.198, 10.7], [-1.557, 6.374, 10.654], [1.55, 0.992, 10.66], [1.594, 6.455, 10.65], [3.197, 3.683, 10.662], [-3.195, 9.204, 10.722], [1.432, 6.776, 12.525], [3.41, 3.362, 12.536], [1.019, 1.572, 12.612], [-1.286, 5.577, 12.587], [-3.274, 9.15, 12.768], [0.198, 8.663, 13.976], [-1.953, 12.385, 13.996], [-0.099, 3.597, 14.064], [2.316, 5.007, 14.129], [-2.249, 7.352, 14.163], [-4.313, 10.919, 14.181], [0.05, 6.168, 14.628], [2.19, 2.461, 14.647], [-1.957, 9.897, 14.703], [-4.574, 8.389, 14.72], [-0.224, 1.035, 14.776], [-2.384, 4.793, 14.747], [-3.103, 11.688, 16.26], [1.077, 4.289, 16.229], [-0.98, 8.016, 16.246], [-5.554, 10.25, 16.296], [-1.256, 2.943, 16.256], [-3.452, 6.61, 16.276], [-3.261, 9.15, 16.844], [1.008, 1.756, 16.854], [-1.148, 5.499, 16.822], [-0.892, 10.515, 16.882], [3.335, 3.139, 16.863], [1.215, 6.822, 16.834], [-4.316, 10.98, 18.496], [-0.081, 3.612, 18.468], [-2.207, 7.324, 18.476], [-1.949, 12.355, 18.519], [2.303, 4.994, 18.435], [0.172, 8.685, 18.501], [-2.082, 9.831, 19.129], [2.176, 2.466, 19.086], [0.046, 6.152, 19.039], [-4.462, 8.463, 19.088], [-0.22, 1.084, 19.061], [-2.342, 4.768, 19.004], [-3.151, 11.665, 20.683], [1.11, 4.314, 20.595], [-1.025, 7.982, 20.664], [-5.524, 10.313, 20.654], [-1.275, 2.921, 20.597], [-3.382, 6.624, 20.63], [-3.291, 9.142, 21.279], [0.976, 1.782, 21.237], [-1.16, 5.447, 21.167], [-0.857, 10.55, 21.275], [3.374, 3.156, 21.232], [1.266, 6.856, 21.141], [-4.357, 10.966, 22.912], [-0.076, 3.628, 22.803], [-2.241, 7.331, 22.892], [-1.941, 12.37, 22.898], [2.302, 4.981, 22.812], [0.174, 8.735, 22.854], [-2.115, 9.852, 23.481], [2.164, 2.434, 23.468], [0.06, 6.199, 23.276], [-4.461, 8.472, 23.591], [-0.21, 1.11, 23.451], [-2.366, 4.775, 23.358]]}}], "notes_on_the_results": {"notes": ["the search could add or remove atoms at the chemical potentials given, as if from a reservoir, and the interface energy includes what that gained; had the two crystals been their only source, with pure elements left over, the same cells would give 1.62 J/m², or less if those elements reacted in turn"]}, "run_times": ["structure search with the learned potential PET-MAD, 5 runs (107 to 236 atoms): 472 to 1,148 s each on 16 vCPUs (Intel Xeon).", "r²SCAN relaxation in our DFT code, 4 runs (107 to 236 atoms): 89 to 542 s each on 16 vCPUs (AMD EPYC).", "r²SCAN single point in our DFT code (181 atoms): 1,038 s on 16 vCPUs (AMD EPYC).", "r²SCAN single point in our DFT code (107 atoms): 95 s on 16 vCPUs (AMD EPYC).", "r²SCAN single point in our DFT code, 2 runs (227 to 236 atoms): 212 to 324 s each on 60 vCPUs (AMD EPYC, Intel Xeon)."]}